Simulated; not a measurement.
{"formula": "Na3YBr6", "space_group": "P2_1/c", "property": "Bader charges", "method": {"name": "r²SCAN+rVV10, with Bader's analysis of the density", "program": "our DFT code", "known_error": "In our tests on over 100 crystals, our DFT code's and VASP's mean charges of an element differed by 0.01 e in the median, and by about 0.3 e at most, in perchlorates, where our DFT code's match a calculation with all the electrons."}, "notes": ["A Bader charge is not an oxidation state: in a salt it's usually smaller, and in an alloy it also counts how the atoms share the space.", "Our own script averages the atoms' charges, and gives any maximum of the density on a bond between two like atoms of a non-metal or metalloid to those atoms.", "The remaining notes are on the crystal's structure and ground state.", "The gap of a halide in r²SCAN+rVV10 is typically 25 to 35% too narrow, by our tests."], "structure": {"cell": {"a": 7.046, "b": 7.655, "c": 12.649, "beta": 122.91}, "sites": [["Na", "2a", 0, 0, 0], ["Na", "4e", 0.204, 0.0972, 0.7435], ["Y", "2d", 0.5, 0, 0.5], ["Br", "4e", 0.1058, 0.1786, 0.4288], ["Br", "4e", 0.2575, 0.688, 0.423], ["Br", "4e", 0.4077, 0.0574, 0.2574]], "relaxed_in": "r²SCAN+rVV10", "starting_structure": "a calculated one from the Materials Project"}, "values": {"mean_charges_e": {"Na": 0.88, "Y": 2.1, "Br": -0.79}, "mean_basin_volumes_Å3": {"Na": 10.0, "Y": 14.6, "Br": 40.3}}, "ground_state": {"method": "r²SCAN+rVV10", "program": "our DFT code", "energy_above_hull_meV_per_atom": 7, "magnetic_order": "none"}, "run_times": {"this_property": ["Our DFT code, r²SCAN+rVV10 single point with Bader charges (20 atoms, 72 k-points): 16 s on 16 vCPUs (AMD EPYC)."]}}